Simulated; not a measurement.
{"formula": "Cs4Au6S5", "space_group": "P31m", "property": "band gap", "method": {"name": "HSE06, without phonons or spin–orbit coupling, but for the values that name the coupling", "program": "dft", "known_error": "In our tests on 150 semiconductors to which it gave 1 to 4 eV, HSE06 missed the measured gap by 0.3 eV on average, and was up to about 1 eV too narrow in ionic ones."}, "notes": ["HSE06's band edges were sought on its k-mesh, at points where the ground state's bands lie at or near their edges, and where its own levels pointed to a narrower gap. So a place that symmetry doesn't fix is usually taken from those bands, and is only rough.", "The change that spin–orbit coupling makes to the gap is from HSE06 made self-consistent with it.", "In our tests on 16 gaps under 4 eV, HSE06 with the coupling was 0.2 eV narrower than measured on average, and it can be 1 eV narrower in an ionic crystal.", "Coordinates of k are in the reciprocal axes of the conventional cell."], "structure": {"cell": {"a": 10.245, "c": 5.195}, "sites": [["Cs", "1a", 0, 0, 0], ["Cs", "3c", 0.3987, 0, 0.2852], ["Au", "6d", 0.1703, 0.7166, 0.7622], ["S", "2b", "1/3", "2/3", 0.9953], ["S", "3c", 0.7509, 0, 0.5215]], "relaxed_in": "r²SCAN+rVV10", "starting_structure": "a measured one from the Crystallography Open Database"}, "values": {"band_gap_eV": 3.12, "gap_type": "indirect", "valence_top_at": "M", "conduction_bottom_at": "near k = (0.32, 0.32, 0.07)", "least_direct_gap_eV": 3.16, "least_direct_gap_at": "near k = (0.32, 0.32, 0.03)", "band_gap_with_spin_orbit_eV": 3.02, "least_direct_gap_with_spin_orbit_eV": 3.06}, "ground_state": {"method": "r²SCAN+rVV10", "program": "dft", "energy_above_hull_meV_per_atom": 0, "band_gap_eV": 2.48, "band_gap_with_spin_orbit_eV": 2.38, "magnetic_order": "none"}, "notes_on_the_results": {"notes": ["At their nearest, the two edges' k-points lie 0.22 Å⁻¹ apart."]}, "run_times": {"this_property": ["HSE06 single point with band energies, 2 runs (15 atoms): 55 s (16 k-points, bands at 3 k-points) and 77 s (24 k-points, bands at 2 k-points) on 16 vCPUs.", "HSE06+SOC single point with band energies (15 atoms, 16 k-points, bands at 3 k-points): 4.6 min on 32 vCPUs (AMD EPYC).", "Together these used 3.0 vCPU-hours."]}}